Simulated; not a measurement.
{"formula": "BaMo4O8(PO4)2", "space_group": "I-42m", "property": "point defect", "of": {"defect": "K on Ba's site"}, "method": {"name": "HSE06 supercell at one k-point, with the atoms held where r²SCAN left them after a search in PBEsol, and corrected for its size", "program": "VASP 6.6.1, with our DFT code for the band gap and the permittivities, and pydefect 0.10.1 for the correction", "known_error": "Only two deep acceptors' levels were checked, which were 0.06 and 0.13 eV deeper than measured; it binds localised holes less deeply than our study in r²SCAN, by up to 2 eV in the widest gaps."}, "notes": ["Charges from +1 to −1 were calculated, in a supercell of 92 atoms whose images lie 10.6 Å apart. There, at one mean-value k-point, away from Γ, VASP relaxed nine defect structures with PBEsol, and then, with r²SCAN, the best at each charge that the defect held. A relaxation stops, often at its first step in the second functional, once it is predicted to gain under 4 meV more in the first or 8 meV in the second, and that gain is counted. One that runs out of steps may have up to 50 meV left. The size correction (after Kumagai and Oba) uses a static permittivity of 7.6 to 9.0 by axis.", "Only the nearest neighbours are listed, so longer bonds may be left out.", "In such a compound of Mo, HSE06's gap may be too wide as well as too narrow, and the levels' depths err with it.", "The remaining notes are on the crystal's structure and ground state.", "The gap in r²SCAN is typically 20 to 30% too narrow, by our tests."], "caution": "Some of these results are doubtful; see the notes after them.", "structure": {"cell": {"a": 7.475, "c": 11.254}, "sites": [["Ba", "2a", 0, 0, 0], ["Mo", "8i", 0.1219, 0.1219, 0.3697], ["P", "4c", 0, 0.5, 0], ["O", "8i", 0.1291, 0.1291, 0.5865], ["O", "8i", 0.1411, 0.1411, 0.2211], ["O", "16j", 0.1144, 0.3744, 0.9222]], "relaxed_in": "r²SCAN", "starting_structure": "a measured one from the Crystallography Open Database"}, "values": {"host_band_gap_eV": 3.21, "stable_charges": [0, -1], "further_charges_may_be_stable": true, "transition_levels": [{"charges": "0/-1", "above_valence_band_eV": 1.1, "below_conduction_band_eV": 2.12}]}, "ground_state": {"method": "r²SCAN", "program": "our DFT code", "energy_above_hull_meV_per_atom": 0, "magnetic_order": "none"}, "notes_on_the_results": {"notes": ["VASP then ran HSE06 on three of the defect's structures and on the perfect cell, with the atoms held. Those are the states that were stable in r²SCAN or might become so, and the hybrid hasn't tested any other charge. The valence-band top is the perfect cell's highest level, moved by r²SCAN's step from its k-point to the true top, and the gap of 3.2 eV is HSE06's by our DFT code.", "As the Fermi level rises through the gap, the defect's charge goes from 0 to −1. (0/−1) lies 1.10 eV above the valence-band top and 2.12 eV below the conduction-band bottom. No positive state was found to be stable in the gap (but no starting structure put a second hole into the first one's distortion).", "Counting from the valence-band top, the study from r²SCAN's energies, in the same gap, has (0/−1) at 1.48 eV. That study's energy at a charge of 0 isn't plain r²SCAN's, whose self-interaction tends to spread a carrier. The trapped hole's energy is taken from its orbital, as calculated in the same structure without that carrier.", "At a charge of −1, it has 12 O at 2.94 to 3.11 Å, where Ba had 12 O at 2.90 to 3.05 Å. At a charge of 0, with one unpaired electron and 81% of the atoms' spin on two Mo, it has 12 O at 2.90 to 3.13 Å, where Ba had 12 O at 2.90 to 3.05 Å.", "With self-interaction taken out, the study in r²SCAN traps a hole 1.48 eV from the valence-band top, at a charge of 0. Methods can differ by half an eV or more on such a carrier, even on one structure.", "At a charge of +1, r²SCAN's own state would be stable. It is left out, since this method can't put a further hole's energy on the same footing as the trapped first one's, so the defect may well turn positive."]}, "run_times": {"this_property": ["Our DFT code, r²SCAN single point (23 atoms, 3×3×3 k-mesh): 10 s on 4 vCPUs (AMD EPYC).", "Our DFT code, HSE06 single point with band energies (23 atoms, 3×3×3 k-mesh, bands at 5 k-points): 2.1 min on 16 vCPUs (AMD EPYC).", "Our DFT code, r²SCAN single point with band energies (23 atoms, 75 k-points, bands at 4 k-points): 17 s on 4 vCPUs (AMD EPYC).", "Our DFT code, r²SCAN DFPT Γ-point phonons, permittivity and Born charges with their ground state (23 atoms, 75 k-points, further k-points of its own for the field's response): 71 s on 16 vCPUs (AMD EPYC).", "pydefect, finite-size charge corrections, 15 runs: 2 to 4 s each on 4 vCPUs, summing to 43 s.", "Its runs, timed or not, include those on the perfect crystal, and the semilocal search for the defect's structures."]}}